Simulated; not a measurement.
{"formula": "LiPd", "space_group": "P-6m2", "property": "relaxed structure and formation energy", "method": {"name": "r²SCAN", "program": "dft", "known_error": "On alloys and other crystals with few anions or none in our tests, it missed measured formation enthalpies by 0.05 eV per atom and volumes by 1.5% on average. Its competing phases and elements may have used one too. Put on one zero, their energies agreed within 0.13 meV per atom in nine of ten, but about one magnetic run in fifty ended in another state."}, "notes": ["A learned potential took the relaxation's first steps, and DFT finished it. No distortion of lower symmetry was looked for, except any that an order of spins or orbitals brings, so the crystal may be unstable against one.", "The hull is built from a list of measured and predicted phases of these elements, in the same method. Most of those were relaxed by a learned potential and then loosely by DFT, which in a few left the potential's cell as it was.", "In our tests the cohesive energies of 22 transition metals missed by 0.4 eV per atom on average, and a compound carries its elements' errors in proportion.", "The states at the Fermi level are averaged over about 0.1 eV.", "The formation energy is relative to bcc Li and fcc Pd (ferromagnetic in r²SCAN, unlike the real metal; the moments lower it by about 10 meV per atom)."], "structure": {"cell": {"a": 2.772, "c": 4.123}, "sites": [["Li", "1a", 0, 0, 0], ["Pd", "1d", "1/3", "2/3", 0.5]], "relaxed_in": "r²SCAN", "before_relaxation": {"source": "a measured one from the Crystallography Open Database", "space_group": "P-6m2", "cell": {"a": 2.767, "c": 4.149}, "sites": [["Li", "1a", 0, 0, 0], ["Pd", "1d", "1/3", "2/3", 0.5]]}}, "values": {"formation_energy_eV_per_atom": -0.413, "energy_above_hull_meV_per_atom": 0, "cohesive_energy_eV_per_atom": 3.25, "band_gap_eV": 0.0, "states_at_fermi_level_per_eV_per_atom": 0.27, "unenhanced_sommerfeld_coefficient_mJ_per_K2_per_mol_of_atoms": 0.64, "density_g_per_cm3": 6.86, "volume_Å3_per_atom": 13.72, "magnetic_order": "none", "dimensions_of_bonding": 3, "is_polar": false, "nearest_neighbours_Å": {"Li–Pd": 2.61}, "neighbours": {"Li": "6 Pd at 2.61 Å and 6 Li at 2.77 Å [anticuboctahedron]", "Pd": "6 Li at 2.61 Å and 6 Pd at 2.77 Å [anticuboctahedron]"}, "lowest_mixture_of_other_formulas": [{"formula": "Li4Pd3", "space_group": "I4/mmm", "share_of_atoms": 0.636, "formation_energy_eV_per_atom": -0.363, "structure_is_from": "Alexandria"}, {"formula": "Li3Pd5", "space_group": "R-3m", "share_of_atoms": 0.364, "formation_energy_eV_per_atom": -0.371, "structure_is_by_analogy": true}], "energy_above_that_mixture_meV_per_atom": -47}, "measured": ["Measured at an unlisted temperature: a = 2.767 Å and c = 4.149 Å (Loebich and Raub, Journal of the Less-Common Metals 55, 67, 1977; COD 1540314). The relaxed volume is 0.3% smaller.", "Measured: volume 13.76 Å³/atom (diffraction).", "Measured: volume 13.85 Å³/atom (diffraction)."], "notes_on_the_results": {"notes": ["Another structure of this formula, one from OQMD in space group R-3m, lies 3 meV per atom above the crystal, which counts as a tie, and has nearly the same volume.", "The relaxed crystal is itself among the listed phases, one from the Materials Project, and the Materials Project or the COD lists a sample in its space group.", "No lower state came from starting with parallel spins."]}, "run_times": {"relaxation_and_ground_state": ["r²SCAN single point, 4 runs (2 atoms): from 5 s (384 k-points, spin-polarised) to 8 s (2,250 k-points, spin-polarised, light settings) on 4 vCPUs (AMD EPYC), summing to 24 s.", "r²SCAN relaxation, 2 runs (2 atoms): 10 s (3,888 k-points, 5 steps) and 15 s (9,216 k-points, 4 steps) on 4 vCPUs (AMD EPYC).", "r²SCAN single point with band energies (2 atoms, 1,960 k-points, bands at 549 k-points): 10 s on 4 vCPUs (AMD EPYC).", "Together these used 3.9 vCPU-minutes."]}}